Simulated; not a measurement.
{"formula": "Ba2ScSbO6", "space_group": "Fm-3m", "property": "relaxed structure and formation energy", "method": {"name": "r²SCAN", "program": "dft", "known_error": "On oxides and halides in our tests, it missed measured formation enthalpies by 0.07 eV per atom and volumes by 1% on average. Its competing phases and elements may have used any of our builds. Put on one zero, their energies agreed within 0.13 meV per atom in nine of ten, but about one magnetic run in fifty ended in another state."}, "notes": ["The values with spin–orbit coupling rest on a further run, with no atom moved. All the others leave it out.", "The hull is built from a list of measured and predicted phases of these elements, in the same method. Most of those were relaxed by a learned potential and then loosely by DFT, which in a few left the potential's cell as it was.", "In our tests the cohesive energies of 22 transition metals missed by 0.4 eV per atom on average, and a compound carries its elements' errors in proportion.", "The formation energy is relative to bcc Ba, hcp Sc (ferromagnetic in r²SCAN, unlike the real metal; the moments lower that metal by about 40 meV per Sc atom), rhombohedral Sb and O₂ molecules.", "The gap in r²SCAN is typically 20 to 30% too narrow, by our tests."], "structure": {"cell": {"a": 8.221}, "sites": [["Ba", "8c", 0.25, 0.25, 0.25], ["Sc", "4a", 0, 0, 0], ["Sb", "4b", 0.5, 0.5, 0.5], ["O", "24e", 0.257, 0, 0]], "relaxed_in": "r²SCAN", "before_relaxation": {"source": "a guess, made by putting other elements into a known structure and scaling its cell", "space_group": "P2_1/c", "cell": {"a": 5.922, "b": 5.901, "c": 10.222, "beta": 125.33}, "sites": [["Ba", "4e", 0.2538, 0.0106, 0.751], ["Sc", "2a", 0, 0, 0], ["Sb", "2d", 0.5, 0, 0.5], ["O", "4e", 0.2031, 0.005, 0.2561], ["O", "4e", 0.268, 0.7272, 0.0284], ["O", "4e", 0.3006, 0.2374, 0.0267]]}}, "values": {"formation_energy_eV_per_atom": -2.954, "energy_above_hull_meV_per_atom": 0, "cohesive_energy_eV_per_atom": 5.72, "band_gap_eV": 4.19, "gap_is_direct": false, "least_direct_gap_eV": 4.24, "density_g_per_cm3": 6.42, "volume_Å3_per_atom": 13.89, "magnetic_order": "none", "formation_energy_with_spin_orbit_eV_per_atom": -2.95, "band_gap_with_spin_orbit_eV": 4.19, "least_direct_gap_with_spin_orbit_eV": 4.25, "dimensions_of_bonding": 3, "is_polar": false, "nearest_neighbours_Å": {"Sb–O": 2.0, "Sc–O": 2.11, "Ba–O": 2.91}, "neighbours": {"Ba": "12 O at 2.91 Å [BaO₁₂ cuboctahedron]", "Sc": "6 O at 2.11 Å [ScO₆ octahedron]", "Sb": "6 O at 2.00 Å [SbO₆ octahedron]", "O": "1 Sb at 2.00 Å, 1 Sc at 2.11 Å (Sb–O–Sc 180°) and 4 Ba at 2.91 Å"}, "shortest_distances_of_other_pairs_Å": {"Ba–Sc": 3.56, "Ba–Sb": 3.56}, "lowest_mixture_of_other_formulas": [{"formula": "Ba4Sb2O9", "space_group": "P6_3/m", "share_of_atoms": 0.75, "formation_energy_eV_per_atom": -2.485, "structure_is_by_analogy": true}, {"formula": "Sc2O3", "space_group": "Ia-3", "share_of_atoms": 0.25, "formation_energy_eV_per_atom": -3.857, "structure_is_from": "the Materials Project"}], "energy_above_that_mixture_meV_per_atom": -126}, "measured": ["Measured: band gap 4.2 eV (powder, diffuse reflectance).", "Measured on Ba2ScSbO6 (tetragonal): density 6.54 g/cm³."], "notes_on_the_results": {"notes": ["DFT reaches this structure both by itself and after a learned potential has taken the relaxation's first steps. No distortion of lower symmetry was looked for, except any that an order of spins or orbitals brings, so the crystal may be unstable against one.", "The crystal's relaxation began in space group P2_1/c with 20 atoms in the primitive cell, and ended within 0.03 Å of the higher symmetry of space group Fm-3m.", "Through its 12 O, Ba shares faces with 6 Ba, 4 Sc and 4 Sb, and corners with 12 Ba. Through its 6 O, Sc shares faces with 8 Ba, and corners with 6 Sb. Through its 6 O, Sb shares faces with 8 Ba, and corners with 6 Sc.", "Another structure of this formula, one from the Materials Project in space group C2/m, lies 1430 meV per atom above the crystal.", "The relaxed crystal is itself among the listed phases, one from Alexandria.", "No moments survive from a start with parallel spins.", "The band gap is indirect, from Γ to X. The least direct gap lies at X."]}, "run_times": {"relaxation_and_ground_state": ["The learned potential PET-MAD, first guess at the structure, which DFT may not use (20 atoms): 21 s on 4 vCPUs (AMD EPYC).", "r²SCAN single point, 5 runs: from 5 s (10 atoms, 4×4×4 k-mesh) to 21 s (20 atoms, 36 k-points, spin-polarised) on 4 vCPUs (AMD EPYC), summing to 58 s.", "r²SCAN relaxation, 3 runs (20 atoms): from 10 s (24 k-points, 5 steps) to 16 s (150 k-points, 2 steps) on 16 vCPUs (AMD EPYC), summing to 37 s.", "r²SCAN relaxation (10 atoms, 4×4×4 k-mesh, 2 steps): 5 s on 4 vCPUs (AMD EPYC).", "r²SCAN single point with band energies, 2 runs (10 atoms, 4×4×4 k-mesh): 5 s (bands at 12 k-points) and 8 s (bands at 33 k-points) on 4 vCPUs (AMD EPYC).", "r²SCAN+SOC single point with band energies (10 atoms, 4×4×4 k-mesh, bands at 8 k-points): 10 s on 4 vCPUs (AMD EPYC).", "Together these used 17 vCPU-minutes."]}}